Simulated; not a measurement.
{"formula": "Cu15Ga", "space_group": "P4/mmm", "property": "optical response and colour of a metal", "method": {"name": "r²SCAN", "program": "dft", "known_error": "In our tests on 21 metals, its reflectance near 633 nm missed the measured one by 4 percentage points in the median, but by 19 to 28 in copper, TiN and AuAl₂, and in an earlier test by 38 in VN."}, "notes": ["The spectrum is that of independent particles, without local fields or spin–orbit coupling. The free electrons' damping isn't calculated, but taken as 0.1 eV. The transitions between bands are smeared by 0.1 eV, and their lifetimes, which would smooth peaks and dips, are left out.", "A reflectance is a flat surface's at normal incidence, and the colour is that of its mirror reflection in daylight. They and ε are means over polarisations. The film is free-standing and has that mean ε, and the sunlight is AM1.5G. The sphere is far smaller than the wavelength, and a value for a range is a mean over photon energy.", "r²SCAN puts the filled d bands of Cu too high, so any transitions from them begin too low, in a true metal by some tenths of an eV.", "The lowest plasmon is taken as the first energy at which ε₁ rises through zero with an ε₂ under 2, or under 5 if that zero is sharp. The strongest peak of energy loss can lie far higher. Over 8 eV ε₁ often grazes zero, so the plasmon can be many eV wide, and another zero could have counted. Its energy hasn't been tested against measurement."], "structure": {"cell": {"a": 3.6, "c": 14.342}, "sites": [["Cu", "1a", 0, 0, 0], ["Cu", "1b", 0, 0, 0.5], ["Cu", "1c", 0.5, 0.5, 0], ["Cu", "2g", 0, 0, 0.2474], ["Cu", "2h", 0.5, 0.5, 0.2463], ["Cu", "4i", 0, 0.5, 0.1235], ["Cu", "4i", 0, 0.5, 0.3713], ["Ga", "1d", 0.5, 0.5, 0.5]], "relaxed_in": "r²SCAN", "starting_structure": "a guess, made by putting other elements into another crystal's structure, and relaxing or resizing it with learned potentials"}, "values": {"unscreened_plasma_energy_of_free_electrons_eV": 7.95, "least_unscreened_plasma_energy_over_polarisations_eV": 7.78, "polarisation_of_plasmon_and_onset": "none, as they are those of the mean ε", "lowest_plasmon_eV": 10.62, "interband_onset_eV": null, "reflectance_percent": {"450 nm": 57, "550 nm": 68, "633 nm": 77, "650 nm": 79}, "permittivity_at_633_nm": {"ε1": -12, "ε2": 7.3}, "interband_ε2": {"0.5 eV": 56, "0.75 eV": 26, "1 eV": 13, "1.25 eV": 6.4, "1.5 eV": 3.6, "2 eV": 6.8, "3 eV": 7.1, "5 eV": 6.7}, "plasmonic_quality_−ε1/ε2_at_633_nm": 1.7, "colour_CIELAB": {"L*": 86, "a*": 2, "b*": 10, "C*": 10}, "sunlight_absorbed_by_an_opaque_piece_percent": 19, "daylight_through_a_10_nm_film_percent": 40, "width_of_hyperbolic_range_eV": 0.0, "absorption_of_a_small_sphere_in_water_um2_per_um3": {"400 to 700 nm": 27, "700 to 1350 nm": 1.1}, "mean_interband_ε2_from_800_to_2500_nm": 17}, "ground_state": {"method": "r²SCAN", "program": "dft", "energy_above_hull_meV_per_atom": 5, "magnetic_order": "none"}, "notes_on_the_results": {"notes": ["The free electrons' plasma energy is 7.95 eV (8.0 across c and 7.8 along c). With the transitions between bands, the lowest plasmon lies at 10.62 eV, where the mean ε₁ rises through zero and ε₂, with the free electrons' part, is 1.8.", "Up to 8 eV, the mean ε₂ of the transitions between bands has local peaks of 7.5 at 2.4 eV and 7.0 at 5.1 eV. It is already over 1 at 0.3 eV, the lowest energy that is looked at, so no onset is given. A clear window, in which it stays under 1 just above the plasmon, is looked for only where the plasmon lies under 5 eV.", "At 633 nm, depending on the polarisation, it reflects 78% across c and 75% along c, a contrast of 2 points by the unrounded values.", "The absorption of a small sphere of it in water has no strong, clear peak between 0.5 and 5 eV, but rises to 65 μm² per μm³ by 5 eV. The sphere's plasmon needs ε₁ near −3.5 and a small ε₂."]}, "run_times": {"this_property": ["r²SCAN single point with independent-particle optics (16 atoms, 324 k-points, 162-point k-mesh for the optics, 217 bands, k·p interpolation between the k-points): 3.5 min on 4 vCPUs (Intel Xeon)."]}}